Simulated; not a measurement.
{"property": "energy of a planar fault", "host": "Al3Sc", "host_structure": "L1₂", "fault": "superlattice intrinsic stacking fault on (1 1 1), with a shift of 1/3[-1 -1 2]", "condition": "+2% of biaxial strain", "series": ["The superlattice intrinsic stacking fault on (1 1 1), with a shift of 1/3[-1 -1 2] in L1₂ Al3Sc, by biaxial strain"], "definition": "The energy is the excess over the perfect crystal, for each unit of the fault's area. The strain lies in the fault's plane, and the crystal is free along the normal.", "method": "r²SCAN, with plane waves and PAW, in a periodic cell of 40 atoms with no vacuum, and one fault in its 23 Å. Its structure was searched for in the unstrained neutral crystal. The learned potential PET-MAD relaxed 4 shaken starts, and 4 in cells doubled in the plane. r²SCAN relaxed the ideal structure, the potential's lowest and a shake of the best, with the atoms and the cell's third vector free. No atom was added or removed. The best was then shaken and relaxed again with the biaxial strain, so a quite different form that this favours would be missed. The plane waves faded out smoothly about a cutoff of 330 eV, with Gaussian smearing of 0.2 eV, and energies are taken to zero width. It was relaxed on 7×7×2 (generalised) k-points, and its energy is on 14×14×4 (generalised). The DFT code's search for lower electronic states ran on each final structure, on the coarser mesh, and included magnetic ones. PBEsol, RPBE and LDA repeated it as single points on r²SCAN's structures, at 300, 300 and 300 eV. The structures were scaled by 0.996 for PBEsol, 1.013 for RPBE and 0.987 for LDA, which brings the pure host to that functional's own volume. There is no spin–orbit coupling, and no vibration or temperature. Neighbours are listed out to 3.53 Å, or to 1.22 times the nearest one's distance if that is more.", "known_errors": "This method missed its check against measurements. On 15 faults in eight ordered metals the median error was 41% (57 mJ/m²), 13 were too high, seven of them twofold or more, and only 52 of 75 pairs were in the right order. Cells half as long again moved 14 faults' energies by 1.2 mJ/m² (0.5%) on average, and at most by 9 (2.5%). A search with about three times the starts changed none of 19 boundaries drawn at random. A metal's expansion is an estimate, corrected by the finer mesh's stress and a guessed stiffness, and can differ by 0.05 Å from its relaxed structure's. The effect of strain or of carriers hasn't been checked against measurements.", "fault_energy_mJ_per_m2": {"r2SCAN": 141, "PBEsol": 167, "RPBE": 125, "LDA": 192}, "agreement": "The methods agree on the sign. They span 67, or 43% of their mean size.", "at_the_fault_r2SCAN": {"energy_for_each_cell_of_the_plane_meV": 264.0, "area_of_that_cell_ang2": 30.1, "on_the_coarser_mesh_mJ_per_m2": 167, "expansion_along_the_normal_ang": -0.13, "nearest_inequivalent_atoms": [{"element": "Al", "height_ang": -3.49, "neighbours_ang": "2 Al at 2.837, 1 Sc at 2.886, 2 Al at 2.888, 1 Sc at 2.906, 2 Al at 2.938, 2 Sc at 2.948, 2 Al at 2.957", "bader_charge_e": -0.38}, {"element": "Sc", "height_ang": -3.47, "neighbours_ang": "3 Al at 2.909, 3 Al at 2.917, 6 Al at 2.948", "bader_charge_e": 1.28}, {"element": "Al", "height_ang": -1.18, "neighbours_ang": "2 Al at 2.748, 2 Al at 2.807, 2 Al at 2.837, 1 Sc at 2.902, 1 Sc at 2.917, 2 Sc at 2.950, 2 Al at 3.147", "bader_charge_e": -0.48}, {"element": "Sc", "height_ang": 1.08, "neighbours_ang": "6 Al at 2.904, 6 Al at 2.950", "bader_charge_e": 1.31}, {"element": "Al", "height_ang": 1.13, "neighbours_ang": "2 Al at 2.748, 2 Al at 2.807, 2 Al at 2.837, 1 Sc at 2.902, 1 Sc at 2.917, 2 Sc at 2.950, 2 Al at 3.147", "bader_charge_e": -0.48}, {"element": "Sc", "height_ang": 3.41, "neighbours_ang": "3 Al at 2.909, 3 Al at 2.917, 6 Al at 2.948", "bader_charge_e": 1.28}, {"element": "Al", "height_ang": 3.44, "neighbours_ang": "2 Al at 2.837, 1 Sc at 2.886, 2 Al at 2.888, 1 Sc at 2.906, 2 Al at 2.938, 2 Sc at 2.948, 2 Al at 2.957", "bader_charge_e": -0.38}]}, "perfect_crystal_r2SCAN": {"space_group": "Pm-3m (221)", "unstrained_cell_to_which_the_indices_refer": {"a_ang": 4.087, "b_ang": 4.087, "c_ang": 4.087, "alpha": 90.0, "beta": 90.0, "gamma": 90.0}, "bulk_modulus_at_fixed_shape_and_sites_GPa": 94, "stress_xx_yy_zz_GPa_tension_positive": [4.0, 4.0, 0.0], "atoms": [{"element": "Al", "neighbours_ang": "4 Al at 2.894, 2 Sc at 2.894, 4 Al at 2.948, 2 Sc at 2.948", "bader_charge_e": -0.43}, {"element": "Sc", "neighbours_ang": "6 Al at 2.894, 6 Al at 2.948", "bader_charge_e": 1.28}]}, "structure_r2SCAN": {"space_group": "R-3m (166)", "cell_ang": [[5.895, 0.0, 0.0], [2.948, 5.105, 0.0], [-2.948, -1.702, 23.317]], "atoms_ang": ["Al 4.421 4.263 1.235", "Al 5.896 1.707 1.235", "Al 7.372 4.263 1.235", "Sc 2.949 1.709 1.234", "Al 4.421 0.859 3.578", "Al 2.949 3.410 3.578", "Al 1.476 0.859 3.578", "Sc 5.896 3.411 3.575", "Al 1.476 2.560 5.921", "Al 2.949 0.008 5.921", "Al 4.422 2.560 5.921", "Sc 0.001 0.007 5.930", "Al 4.427 4.259 8.256", "Al 5.896 1.715 8.256", "Al 7.365 4.259 8.256", "Sc 2.949 1.709 8.281", "Al 4.522 0.801 10.564", "Al 2.949 3.526 10.564", "Al 1.375 0.801 10.564", "Sc 5.896 3.411 10.616", "Al 1.375 -0.786 12.879", "Al 0.001 1.594 12.879", "Al -1.373 -0.786 12.879", "Sc 2.949 1.709 12.827", "Al 4.418 0.861 15.186", "Al 2.949 3.405 15.186", "Al 1.480 0.861 15.186", "Sc 5.896 3.411 15.162", "Al 1.474 2.560 17.522", "Al 2.949 0.006 17.522", "Al 4.423 2.560 17.522", "Sc 0.001 0.007 17.513", "Al 1.476 -0.844 19.865", "Al 0.001 1.710 19.865", "Al -1.474 -0.844 19.865", "Sc 2.949 1.709 19.868", "Al 4.424 0.857 22.208", "Al 2.949 3.413 22.208", "Al 1.473 0.857 22.208", "Sc 5.896 3.411 22.209"]}, "run_times": ["r²SCAN relaxation of the perfect crystal, in the DFT code (4 atoms): 14 s on 8 vCPUs (AMD EPYC).", "a search of a boundary's structures on the learned potential PET-MAD (40 atoms): 38 s on 16 vCPUs (Intel Xeon).", "r²SCAN relaxation of a fault, with single points of it and of the perfect crystal, in the DFT code (40 atoms): 290 s on 16 vCPUs (AMD EPYC).", "r²SCAN relaxation of a fault under its strain or carriers, with single points of it and of the perfect crystal, in the DFT code (40 atoms): 775 s on 16 vCPUs (Intel Xeon).", "PBEsol search for the perfect crystal's volume, in the DFT code (4 atoms): 5 s on 8 vCPUs (AMD EPYC).", "PBEsol single points on r²SCAN's structures, in the DFT code (40 atoms): 94 s on 16 vCPUs (Intel Xeon).", "RPBE search for the perfect crystal's volume, in the DFT code (4 atoms): 6 s on 8 vCPUs (AMD EPYC).", "RPBE single points on r²SCAN's structures, in the DFT code (40 atoms): 154 s on 16 vCPUs (AMD EPYC).", "LDA search for the perfect crystal's volume, in the DFT code (4 atoms): 5 s on 8 vCPUs (AMD EPYC).", "LDA single points on r²SCAN's structures, in the DFT code (40 atoms): 54 s on 16 vCPUs (AMD EPYC)."]}